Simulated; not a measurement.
{"formula": "Mg6MnSe8", "space_group": "Fm-3m", "property": "magnetic ground state among collinear orders", "method": {"name": "r²SCAN", "program": "dft", "known_error": "On insulators without a U in our tests, it told rightly whether a magnet has a net moment or is an antiferromagnet in 124 of 135, missed measured ordered moments by 0.4 μB on average, and gave an order to 9 of 22 that really have none. Its competing phases and elements may have used one too. Put on one zero, their energies agreed within 0.13 meV per atom in nine of ten, but about one magnetic run in fifty ended in another state."}, "notes": ["The moments are spins alone, and a site's is that within a sphere whose radius is about 0.4 of its atom's shortest bond.", "A label such as Se2 counts that element's sites, in the structure's order."], "caution": "Some of these results are doubtful; see the notes after them.", "structure": {"cell": {"a": 10.858}, "sites": [["Mg", "24d", 0, 0.25, 0.25], ["Mn", "4a", 0, 0, 0], ["Se", "8c", 0.25, 0.25, 0.25], ["Se", "24e", 0.2344, 0, 0]], "relaxed_in": "r²SCAN", "starting_structure": "a calculated one from the Alexandria database"}, "values": {"magnetic_order": "antiferromagnetic", "kind_of_order_is_decided_in_this_method": true, "net_moment_μB_per_formula_unit": 0.0, "site_moments_μB": {"Mn": [3.37, -3.37], "Se2": [0.06, -0.06]}, "list_of_orders": [{"order": "the ground state's order (spins opposed in 2/3 of the Mn–Mn pairs at 7.68 Å)", "energy_meV_per_magnetic_atom": -7.9}, {"order": "spins opposed in half of the Mn–Mn pairs at 7.68 Å", "energy_meV_per_magnetic_atom": -6.9}, {"order": "parallel spins", "energy_meV_per_magnetic_atom": 0}]}, "ground_state": {"method": "r²SCAN", "program": "dft", "energy_above_hull_meV_per_atom": 29}, "notes_on_the_results": {"notes": ["By their coarse meshes of k-points, the list's energies can be several meV off.", "Spins are opposed in 2/3 of the Mn–Mn pairs at 7.68 Å and in none at 10.86 Å. The spins form alternating (100) layers, 5.4 Å apart. With its spins parallel, the net moment is 3.00 μB per formula unit, which counts the spin outside the spheres too.", "This is the lowest state found from three collinear starts. The list's distances and energies, per Mn, are from rougher runs with fewer k-points, on the structure relaxed from parallel spins. With the full k-points, and relaxed only where that promised a gain, this state lies 7.5 meV per Mn below parallel spins. Relaxing this order promised next to no gain, so its structure is the one to which the parallel start relaxed.", "Without a U, the gap in r²SCAN of a compound with moments on an open d shell can be several times too narrow."]}}